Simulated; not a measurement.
{"formula": "BaO", "space_group": "P6_3/mmc", "property": "point defect", "of": {"defect": "C on O's site"}, "method": {"name": "DD-RSH-CAM supercell at one k-point, with the atoms held where r²SCAN left them after a search in PBEsol, and corrected for its size", "program": "VASP 6.6.1, with our DFT code for the band gap and the permittivities, and pydefect 0.10.1 for the correction", "known_error": "Four deep acceptors' levels were 0.4 to 1.2 eV deeper than measured."}, "notes": ["Charges from +4 to −2 were calculated, in a supercell of 48 atoms whose images lie 10.1 Å apart. There, at one mean-value k-point, away from Γ, VASP relaxed 25 defect structures with PBEsol, and then, with r²SCAN, the best at each charge that the defect held. A relaxation stops, often at its first step in the second functional, once it is predicted to gain under 4 meV more in the first or 8 meV in the second, and that gain is counted. One that runs out of steps may have up to 50 meV left. The size correction (after Kumagai and Oba) uses a static permittivity of 16 to 38 by axis.", "The remaining notes are on the crystal's structure and ground state.", "A real form can lie above another if it is made at high pressure or temperature. DFT can also misrank two forms, as r²SCAN puts rutile above anatase, and hcp Co above bcc.", "The gap in r²SCAN is typically 20 to 30% too narrow, by our tests."], "caution": "Some of these results are doubtful; see the notes after them.", "values": {"host_band_gap_eV": 4.94, "stable_charges": null, "transition_levels": [{"charges": "+4/+3", "above_valence_band_eV": 0.1, "below_conduction_band_eV": 4.84}, {"charges": "+3/+2", "above_valence_band_eV": null, "below_conduction_band_eV": null}, {"charges": "+2/+1", "above_valence_band_eV": null, "below_conduction_band_eV": null}, {"charges": "+1/0", "above_valence_band_eV": 2.91, "below_conduction_band_eV": 2.03}, {"charges": "0/-1", "above_valence_band_eV": 3.73, "below_conduction_band_eV": 1.21}, {"charges": "-1/-2", "above_valence_band_eV": 4.43, "below_conduction_band_eV": 0.51}]}, "structure": {"cell": {"a": 3.787, "c": 6.616}, "sites": [["Ba", "2c", "1/3", "2/3", 0.25], ["O", "2a", 0, 0, 0]], "relaxed_in": "r²SCAN", "starting_structure": "a calculated one from the Materials Project"}, "ground_state": {"method": "r²SCAN", "program": "our DFT code", "energy_above_hull_meV_per_atom": 15, "magnetic_order": "none"}, "notes_on_the_results": {"notes": ["VASP then ran DD-RSH-CAM on seven of the defect's structures and on the perfect cell, with the atoms held. Those are the states that were stable in r²SCAN or might become so, and the hybrid hasn't tested any other charge. The valence-band top is the perfect cell's highest level, moved by r²SCAN's step from its k-point to the true top, and the gap of 4.9 eV is DD-RSH-CAM's by our DFT code. DD-RSH-CAM's share of exact exchange falls from 100% at short range to 24% at long range, which is the inverse of the crystal's electronic permittivity, and is half way between at 0.4 Å.", "The study in r²SCAN has these doubts. The closed shell at a charge of +2 came out unstable beside a stable open one, from whose structure it wasn't started. So a lower form or spin of it may have been missed, and its energy and levels aren't settled. That charge may be the lowest in mid-gap, so the energy there isn't settled. The hybrid ran only on its structures, so a level beside a charge of +2 isn't settled here either.", "As the Fermi level rises through the gap, the defect's charge seems to go from +4 to +3, then +2, then +1, then 0, then −1, then −2. (+4/+3) lies 0.10 eV above the valence-band top and 4.84 eV below the conduction-band bottom. (+3/+2) isn't settled, and came out 2.44 eV above the valence-band top and 2.50 eV below the conduction-band bottom. (+2/+1) isn't settled, and came out 2.81 eV above the valence-band top and 2.13 eV below the conduction-band bottom. (+1/0) lies 2.91 eV above the valence-band top and 2.03 eV below the conduction-band bottom. (0/−1) lies 3.73 eV above the valence-band top and 1.21 eV below the conduction-band bottom. (−1/−2) lies 4.43 eV above the valence-band top and 0.51 eV below the conduction-band bottom.", "Counting from the valence-band top, the study from r²SCAN's energies, in HSE06's gap of 3.8 eV, has (+4/+3) at 0.03 eV; (+3/+1) at 1.72 eV; (+1/0) at 1.93 eV; (0/−1) at 2.78 eV; (−1/−2) at 3.49 eV. That puts (+4/+3) 3.77 eV, (+3/+1) 2.09 eV, (+1/0) 1.87 eV, (0/−1) 1.03 eV and (−1/−2) 0.32 eV below HSE06's conduction-band bottom. Not all of that study's levels are settled.", "At a charge of −2, it has 6 Ba at 2.76 Å and 2 O at 3.43 Å, where O had 6 Ba at 2.74 Å and 2 O at 3.31 Å. At a charge of −1, with one unpaired electron and 66% of the atoms' spin on one C, it has 6 Ba at 2.70 to 2.83 Å and 2 O at 3.40 Å, where O had 6 Ba at 2.74 Å and 2 O at 3.31 Å. At a charge of 0, with two unpaired electrons and 72% of the atoms' spin on one C, it has 6 Ba at 2.81 to 2.89 Å and 2 O at 3.28 Å, where O had 6 Ba at 2.74 Å and 2 O at 3.31 Å. At a charge of +1, with one unpaired electron and 60% of the atoms' spin on one C, it has 1 O at 1.45 Å and 3 Ba at 2.70 to 2.76 Å, where O had 6 Ba at 2.74 Å and 2 O at 3.31 Å, and lies 0.6 Å off the site, and one O atom has moved 1.3 Å towards the defect's site. At a charge of +2, it has 1 O at 1.32 Å and 3 Ba at 2.80 to 2.88 Å, where O had 6 Ba at 2.74 Å and 2 O at 3.31 Å, and lies 0.5 Å off the site, and one O atom has moved 1.5 Å towards the defect's site.", "At a charge of +4, DD-RSH-CAM leaves a force of 4.8 eV/Å, net of any in the perfect cell, on an atom, so that state might gain up to some tenths of an eV by relaxing.", "That near the valence-band top, and at so high a charge, (+4/+3) may not lie in the gap at all, given the error of the correction for the cell's size.", "No charge more positive than +4 was calculated, though it may reach one, so a level may be missing. Each charge's spin was chosen in PBEsol, at a k-point that splits degenerate levels, so a higher one may be the true one. Only the nearest neighbours are listed, so longer bonds may be left out.", "In the study in r²SCAN, the last hole at a charge of +4 is bound hardly more deeply, if at all, than one that traps itself in the perfect crystal, which gains 0.19 eV with its self-interaction avoided. So it may belong or pass to the host, and that charge may not be stable. In our tests on nine oxides of Zn, Cd or main-group metals, DD-RSH-CAM's gap was always wider than the measured one, by 0.7 eV on average. So this gap may be too wide, and levels may lie nearer one edge or both than is given.", "The remaining notes are on the crystal's structure and ground state.", "The crystal lies 15 meV per atom above another structure of this formula, a measured one (COD 9008599) in space group Fm-3m."]}, "run_times": {"this_property": ["Our DFT code, r²SCAN DFPT permittivity and Born charges with their ground state (4 atoms, 196 k-points, 196-point k-mesh for the density and further k-points of its own for the field's response): 11 s on 4 vCPUs (AMD EPYC).", "Our DFT code, RPA@r²SCAN dielectric matrix at one q-point with its ground state (4 atoms, 2×2×2 k-mesh, 738 empty bands, 150 eV screening cutoff): 7 s on 4 vCPUs (AMD EPYC).", "Our DFT code, DD-RSH-CAM single point (4 atoms, 144 k-points): 13 s on 16 vCPUs (AMD EPYC).", "Our DFT code, DD-RSH-CAM's screened stand-in single point with band energies (4 atoms, 144 k-points, bands at 1 k-point): 15 s on 16 vCPUs (AMD EPYC).", "Our DFT code, r²SCAN single point (4 atoms, 144 k-points): 4 s on 4 vCPUs (Intel Xeon).", "Our DFT code, HSE06 single point with band energies (4 atoms, 144 k-points, bands at 1 k-point): 7 s on 16 vCPUs (AMD EPYC).", "Our DFT code, r²SCAN single point with band energies (4 atoms, 320 k-points, bands at 4 k-points): 7 s on 4 vCPUs (Intel Xeon Platinum 8259CL).", "Our DFT code, r²SCAN DFPT Γ-point phonons, permittivity and Born charges with their ground state (4 atoms, 196 k-points, 196-point k-mesh for the density and further k-points of its own for the field's response): 15 s on 4 vCPUs (Intel Xeon 6975P-C).", "pydefect, finite-size charge corrections, 32 runs: 2 to 3 s each on 4 vCPUs (AMD EPYC), summing to 69 s.", "Its runs, timed or not, include those on the perfect crystal, and the semilocal search for the defect's structures."]}}